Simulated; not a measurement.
{"formula": "LiHgPdF6", "space_group": "P4_2nm", "property": "magnetic ground state among collinear orders", "method": {"name": "r²SCAN", "program": "dft", "known_error": "On insulators without a U in our tests, it told rightly whether a magnet has a net moment or is an antiferromagnet in 124 of 135, missed measured ordered moments by 0.4 μB on average, and gave an order to 9 of 22 that really have none. Its competing phases and elements may have used any of our builds. Put on one zero, their energies agreed within 0.13 meV per atom in nine of ten, but about one magnetic run in fifty ended in another state."}, "notes": ["The moments are spins alone, and a site's is that within a sphere whose radius is about 0.4 of its atom's shortest bond.", "A label such as F1 counts that element's sites, in the structure's order.", "The values with spin–orbit coupling rest on a further run, with no atom moved and the spins started along c. All the others leave it out."], "caution": "Some of these results are doubtful; see the notes after them.", "structure": {"cell": {"a": 4.823, "c": 10.252}, "sites": [["Li", "2a", 0, 0, 0], ["Hg", "2a", 0, 0, 0.3434], ["Pd", "2a", 0, 0, 0.6701], ["F", "4c", 0.1808, 0.1808, 0.8367], ["F", "4c", 0.2088, 0.2088, 0.5228], ["F", "4c", 0.2171, 0.2171, 0.1638]], "relaxed_in": "r²SCAN", "starting_structure": "a calculated one from the Alexandria database"}, "values": {"magnetic_order": "ferromagnetic", "kind_of_order_is_decided_in_this_method": false, "net_moment_μB_per_formula_unit": 1.0, "magnetisation_T": 0.098, "site_moments_μB": {"Pd": 0.62, "F1": 0.06, "F2": 0.08}, "with_spin_orbit": {"sizes_of_spin_moments_μB": {"Pd": 0.62}, "net_spin_moment_μB_per_formula_unit": 1.0}, "without_it_on_the_same_k_points": {"sizes_of_spin_moments_μB": {"Pd": 0.62}, "net_spin_moment_μB_per_formula_unit": 1.0}, "list_of_orders": [{"order": "parallel spins", "energy_meV_per_magnetic_atom": 0}, {"order": "spins opposed in none of the Pd–Pd pairs at 4.82 Å and half at 6.16 Å", "energy_meV_per_magnetic_atom": 0.5}, {"order": "spins opposed in all of the Pd–Pd pairs at 4.82 Å and half at 6.16 Å", "energy_meV_per_magnetic_atom": 0.8}, {"order": "spins opposed in half of the Pd–Pd pairs at 4.82 Å and half at 6.16 Å", "energy_meV_per_magnetic_atom": 0.8}]}, "ground_state": {"method": "r²SCAN", "program": "dft", "energy_above_hull_meV_per_atom": 56}, "notes_on_the_results": {"notes": ["By their coarse meshes of k-points, the list's energies can be several meV off.", "The magnetic order is undecided, since the lowest states are too close to rank with confidence. One of them has opposed spins and no net moment, and the values are for another.", "This is the lowest state found from eight collinear starts. The list's distances and energies, per Pd, are from rougher runs with fewer k-points, on the structure relaxed from parallel spins. With the full k-points, and relaxed only where that promised a gain, the best other state of short period (spins opposed in none of the pairs at 4.82 Å and all at 6.16 Å) lies 1.0 meV per Pd higher. An order that turns over less often, as with two layers up and two down, or unevenly, as with one spin in four, lies closer to parallel spins, at +0.5 meV per Pd with the full k-points, but isn't counted as the best other state. At least one more order whose period is longer than the shortest in its direction lies closer too, and isn't counted either. In the rougher runs, an opposed order at +0.8 meV per Pd has a gap in r²SCAN that is 0.19 eV wider than parallel spins'. The list leaves out further states, from +1.0 up.", "Without a U, the gap in r²SCAN of a compound with moments on an open d shell can be several times too narrow."]}}